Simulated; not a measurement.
{"formula": "TiTaMoMn", "space_group": "F-43m", "property": "relaxed structure and formation energy", "method": {"name": "r²SCAN", "program": "dft", "known_error": "On magnetic metals in our tests, it missed measured formation enthalpies by 0.08 eV per atom and volumes by 2% on average. Its competing phases and elements may have used any of our builds. Put on one zero, their energies agreed within 0.13 meV per atom in nine of ten, but about one magnetic run in fifty ended in another state."}, "notes": ["A learned potential took the relaxation's first steps, and DFT finished it. No distortion of lower symmetry was looked for, except any that an order of spins or orbitals brings, so the crystal may be unstable against one.", "The values with spin–orbit coupling rest on a further run, with no atom moved and the spins started along c. All the others leave it out.", "The hull is built from a list of measured and predicted phases of these elements, in the same method. Most of those were relaxed by a learned potential and then loosely by DFT, which in a few left the potential's cell as it was.", "In our tests the cohesive energies of 22 transition metals missed by 0.4 eV per atom on average, and a compound carries its elements' errors in proportion.", "The states at the Fermi level are averaged over about 0.1 eV.", "Our list of phases has no other structure of this formula, so none was compared.", "r²SCAN can give a metal moments that are too large, or that the real one lacks, and can choose the wrong order."], "caution": "Some of these results are doubtful; see the notes after them.", "values": {"formation_energy_eV_per_atom": -0.09, "energy_above_hull_meV_per_atom": 71, "cohesive_energy_eV_per_atom": 5.46, "band_gap_eV": 0.0, "states_at_fermi_level_per_eV_per_atom": 0.91, "unenhanced_sommerfeld_coefficient_mJ_per_K2_per_mol_of_atoms": 2.14, "density_g_per_cm3": 10.21, "volume_Å3_per_atom": 15.45, "magnetic_order": "antiferromagnetic", "kind_of_order_is_decided_in_this_method": false, "net_moment_μB_per_formula_unit": 0.0, "formation_energy_with_spin_orbit_eV_per_atom": -0.093, "band_gap_with_spin_orbit_eV": 0.0, "states_at_fermi_level_with_spin_orbit_per_eV_per_atom": 0.91, "dimensions_of_bonding": 3, "is_polar": false, "nearest_neighbours_Å": {"Ta–Mn": 2.72, "Ta–Mo": 2.72, "Ti–Mo": 2.72}, "neighbours": {"Ti": "4 Mo at 2.72 Å, 4 Mn at 2.72 Å and 6 Ta at 3.14 Å", "Ta": "4 Mo at 2.72 Å, 4 Mn at 2.72 Å and 6 Ti at 3.14 Å", "Mo": "4 Ti at 2.72 Å, 4 Ta at 2.72 Å and 6 Mn at 3.14 Å", "Mn": "4 Ta at 2.72 Å, 4 Ti at 2.72 Å and 6 Mo at 3.14 Å"}, "lowest_mixture_of_other_formulas": [{"formula": "TaMo", "space_group": "Pm-3m", "share_of_atoms": 0.5, "formation_energy_eV_per_atom": -0.199, "structure_is_from": "OQMD"}, {"formula": "TiMn", "space_group": "Pm-3m", "share_of_atoms": 0.5, "formation_energy_eV_per_atom": -0.124, "structure_is_by_analogy": true}], "energy_above_that_mixture_meV_per_atom": 71}, "structure": {"cell": {"a": 6.275}, "sites": [["Ti", "4a", 0, 0, 0], ["Ta", "4b", 0.5, 0.5, 0.5], ["Mo", "4c", 0.25, 0.25, 0.25], ["Mn", "4d", 0.75, 0.75, 0.75]], "relaxed_in": "r²SCAN", "before_relaxation": {"source": "a calculated one from the Alexandria database", "space_group": "F-43m", "cell": {"a": 6.238}, "sites": [["Ti", "4a", 0, 0, 0], ["Ta", "4b", 0.5, 0.5, 0.5], ["Mo", "4c", 0.25, 0.25, 0.25], ["Mn", "4d", 0.75, 0.75, 0.75]]}}, "notes_on_the_results": {"notes": ["The formation energy is relative to ω-Ti (lower in r²SCAN than its usual form), bcc Ta, bcc Mo and antiferromagnetic δ-Mn (lower in r²SCAN than its usual form).", "The magnetic order is undecided, since the lowest states are too close to rank with confidence.", "In its magnetic order, a distortion strains the crystal by up to 0.2%, which is averaged out in the structure that is given."]}, "run_times": {"relaxation_and_ground_state": ["The learned potential PET-OMat, first guess at the structure, which DFT may not use (4 atoms): 5 s on 4 vCPUs (AMD EPYC).", "r²SCAN single point, 3 runs (4 atoms, spin-polarised): from 10 s (6×6×6 k-mesh) to 16 s (8×8×8 k-mesh, light settings) on 4 vCPUs (Intel Xeon), summing to 40 s.", "r²SCAN relaxation (4 atoms, 9×9×9 k-mesh, spin-polarised, 6 steps): 17 s on 4 vCPUs (Intel Xeon).", "r²SCAN relaxation, 6 runs (spin-polarised): from 9 s (4 atoms, 15×15×15 k-mesh, 5 steps) to 1.8 min (16 atoms, 864 k-points, 4 steps) on 16 vCPUs (Intel Xeon), summing to 3.4 min.", "r²SCAN single point, 10 runs (light settings): from 6 s (4 atoms, 8×8×8 k-mesh) to 49 s (16 atoms, 128 k-points, spin-polarised) on 4 vCPUs (Intel Xeon), summing to 3.9 min.", "r²SCAN single point, 2 runs (spin-polarised): 70 s (8 atoms, 1,728 k-points) and 73 s (16 atoms, 864 k-points) on 16 vCPUs (Intel Xeon).", "r²SCAN single point with band energies (16 atoms, 864 k-points, bands at 111 k-points, spin-polarised): 2.1 min on 16 vCPUs (Intel Xeon).", "r²SCAN single point with density of states (16 atoms, 147 k-points, 1,176-point k-mesh for the density of states, spin-polarised): 44 s on 16 vCPUs (Intel Xeon).", "r²SCAN+SOC single point with density of states (16 atoms, 147 k-points, 1,176-point k-mesh for the density of states): 3.3 min on 16 vCPUs (Intel Xeon).", "Together these used 3.5 vCPU-hours."]}}